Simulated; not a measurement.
{"formula": "AuSnAs", "space_group": "C2", "property": "dielectric response", "method": {"name": "r²SCAN perturbation theory for the field, and r²SCAN+rVV10 finite displacements for the vibrations, at 0 K", "program": "dft", "known_error": "In our tests against measurements, in r²SCAN, electronic permittivities were typically 5% off (81 crystals)."}, "notes": ["HSE06, or a U, can also open a gap in a crystal that is really a metal, and an insulator's response then doesn't apply to it.", "The remaining notes are on the crystal's structure and ground state.", "The ground state's two gaps alone don't show whether spin–orbit coupling has inverted the bands."], "caution": "The crystal's structure or ground state is in some doubt; see the notes after the results.", "structure": {"cell": {"a": 7.598, "b": 6.555, "c": 6.638, "beta": 117.62}, "sites": [["Au", "4c", 0.2458, 0, 0.2641], ["Sn", "4c", 0.2072, 0.3724, 0.087], ["As", "4c", 0.1818, 0.142, 0.5786]], "relaxed_in": "r²SCAN+rVV10", "starting_structure": "a calculated one, made by putting other elements into a structure from the Materials Project or the Crystallography Open Database and relaxing it with the learned potential PET-OMat"}, "values": {"static_permittivity": null, "electronic_permittivity": null, "ionic_permittivity": null, "refractive_index": null, "principal_refractive_indices": null, "birefringence": null, "reflectance_below_the_gap": null, "electronic_polarisability_Å3_per_formula_unit": null, "static_permittivity_tensor": null, "electronic_permittivity_tensor": null, "born_charges_e": null, "infrared_active_frequencies_cm-1": null, "permittivity_that_each_adds": null, "other_optical_frequencies_cm-1": null, "highest_polar_longitudinal_frequency_cm-1": null}, "ground_state": {"method": "r²SCAN+rVV10", "program": "dft", "energy_above_hull_meV_per_atom": 24, "magnetic_order": "none"}, "notes_on_the_results": {"notes": ["No permittivity is given. In r²SCAN+rVV10 the crystal has no gap, so it screens a steady field completely.", "The crystal has no gap in r²SCAN+rVV10, and a separate run found one of 0.20 eV in HSE06. Band gap in HSE06, with spin–orbit coupling: 0.15 eV, against 0.20 eV without it. With it the least direct gap is 0.73 eV.", "The remaining notes are on the crystal's structure and ground state.", "The crystal lies 24 meV per atom above another structure of this formula, one from our own calculations in space group P2_13.", "The ground state's bands, in r²SCAN+rVV10, touch or overlap only slightly, and that functional can close a real gap."]}}